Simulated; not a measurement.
{"formula": "Li2AgSb", "space_group": "F-43m", "property": "second-order optical susceptibility", "method": {"name": "r²SCAN perturbation theory to third order, for the electrons at low frequency with the ions held", "program": "The DFT code, with our own scripts for the figures over directions", "known_error": "The error of these figures isn't known, since our tests against measurement counted no such run."}, "notes": ["The response has local fields but no excitons, and keeps r²SCAN's own gap, which is about 0.7 eV on its k-mesh, though a mesh can miss the band edges.", "A direction in square brackets is a lattice vector's.", "The values leave out spin–orbit coupling.", "The remaining notes are on the crystal's structure and ground state.", "With spin–orbit coupling a gap in r²SCAN is usually too narrow, so it needn't be nearer the real one than the gap without."], "caution": "Some of these results are doubtful; see the notes after them.", "values": {"powder_d_pm_per_V": null, "largest_d_with_pump_and_harmonic_polarised_alike_pm_per_V": null}, "structure": {"cell": {"a": 6.615}, "sites": [["Li", "4a", 0, 0, 0], ["Li", "4c", 0.25, 0.25, 0.25], ["Ag", "4b", 0.5, 0.5, 0.5], ["Sb", "4d", 0.75, 0.75, 0.75]], "relaxed_in": "r²SCAN", "starting_structure": "a measured one from the Crystallography Open Database"}, "ground_state": {"method": "r²SCAN", "program": "dft", "energy_above_hull_meV_per_atom": 0, "magnetic_order": "none"}, "notes_on_the_results": {"notes": ["This run failed a check, so its figures are only in these notes, as calculated, and aren't given as values. In r²SCAN the least direct gap is only 0.66 eV, under our limit of 0.7 eV, below which a response of third order depends strongly on the gap, and may not be converged.", "d = χ⁽²⁾/2 in pm/V, with x, y and z along a, b and c: d₁₄ = +291, and symmetry gives the rest.", "Kurtz and Perry's root mean square over orientations, as for a powder, is 246 pm/V. With the pump and its harmonic polarised alike, d reaches 336 pm/V, along [111].", "The electrons' refractive index at low frequency is 3.928. Miller's ratio, the powder's d over the cube of the mean susceptibility of 14.4, is 0.082 pm/V. The run bounds its own numerical error at 0.86 pm/V in an entry of d.", "The remaining notes are on the crystal's structure and ground state.", "Learned potentials relaxed some other structures of this formula and put them higher, and DFT didn't calculate them, so one may still be lower.", "Without spin–orbit coupling, a narrow gap in r²SCAN of a compound of Sb, Te, Hg or Tl can be too wide as well as too narrow."]}, "run_times": {"this_property": ["r²SCAN DFPT Raman tensors and χ⁽²⁾ with their ground state (4 atoms, 5×5×5 k-mesh, 9×9×9 k-mesh for the density and further k-points of its own for the field's response): 50 s on 16 vCPUs (AMD EPYC)."]}}